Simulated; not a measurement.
{"what": "Modifying a surface, as before an etch: N replaced by 3 F, on bare β-Si₃N₄(10-10)", "coverage": "3 exchanges in the cell, which is 2.3 per nm², or 1/2 for each (1×1) cell of the unreconstructed face", "series": "The coverage changes, through 1, 2, 3, 4, 6 and 8 in the cell.", "method": "Plane-wave PAW DFT in our DFT code, with a smooth cutoff centred on 570 eV, a Γ-centred 2×2 mesh, a dipole correction, and Gaussian smearing of 0.02 eV, extrapolated to zero. Slabs and gases were relaxed in r²SCAN+rVV10. RPBE, rev-vdW-DF2 and HSE06 are single points on the r²SCAN+rVV10 structures and lattice, and of those only rev-vdW-DF2 has dispersion. The cell keeps the untreated lattice, so a modified layer can be strained. Energies have no zero-point, thermal or spin–orbit terms, and none is a barrier. Each slab's energy had a search for lower electronic states, spin-polarised ones included (a lighter one in HSE06). Each gas is the lowest of a few shapes, in each functional's own lowest spin, which needn't be the measured ground state.", "starting_surface": "H₁₂N₄₈Si₃₆, over 132.4 Å². The slab was cut from the bulk crystal, with six planes of Si. Its lowest layers are held at the bulk's places, and their cut bonds are capped with H. Its top was annealed with the learned potential PET-MAD-S 1.6, and r²SCAN+rVV10 then chose among several forms. This is the cleaved face, on which half of the threefold Si atoms have sunk towards a fourth N. It has states in the gap.", "search": "Basin hopping with short anneals, on the learned potentials PET-MAD-XS and PET-MAD-S (1.6), which have no spin, tried 11,807 structures, with the added atoms on the surface, in its bonds and beneath it. From the lowest, 200 more were tried on another learned potential. The lowest structures with other added elements were also tried here, first on a learned potential. The surface's own atoms could move, but none was added or lost beyond the exchange, which fixes only the net composition. A structure didn't count if a molecule had come off, if two like added atoms had bonded, if one lay among the held atoms, or if it stood over 6 Å above the starting top. DFT calculated 11 of them and relaxed 1, with PET-MAD-S choosing the optimiser's steps. The lowest in this cell needn't be the real surface's form, nor one that it can reach.", "known_errors": "This surface's values haven't been checked against measurements. On elemental metals, r²SCAN+rVV10 overbound 14 measured adatoms by a mean 12% of their bonds (0.41 eV), and RPBE erred by 5%. Against nine measured enthalpies of reactions among main-group gases, the bare electronic energies were off by a mean 2% (0.16 eV) in r²SCAN+rVV10, 8% in RPBE, 5% in rev-vdW-DF2 and 2% in HSE06. Against four of tungsten's fluorides, which also lack spin–orbit coupling, r²SCAN+rVV10 overbound by a mean 7% (0.9 eV). Removal energies haven't been checked against measurements, and aren't etch rates. They can jump by several eV between coverages, with how well the hole heals. Of about 1,600 whose remaining atoms another calculation also reached, a fifth were over 10% lower with the rest in its lowest known form. RPBE's removal energies can be far below the others'. In one test each on Si, TiN and HfO₂, relaxing the slabs in RPBE at its own volume raised them by 1, 5 and 19% (up to 0.65 eV), which closed under a fifth of that difference. A second search, twice as hard and from another seed, ended over 0.05 eV a cell above or below the first in 3 of 78 plain overlayers, and in 33 of 76 rebuilt layers. Those 33 differed by a median 3% of the mean reaction energy (0.04 eV), and four by over 10%. On the same structures and one k-point, VASP differed from our DFT code by a mean 0.7% in both 173 reaction energies (0.01 eV) and 100 removal energies (0.03 eV). Lower structures can still have been missed. A rebuilt layer's shift of levels depends on the structure that its search ended in, which all the methods share. In 76 such layers a second search moved it by a mean 22% (0.24 eV) in r²SCAN+rVV10, and by up to 2 eV, with a change of sign. It moved 78 plain overlayers' shifts by a mean 4%, and seven of those by 0.05 to 0.5 eV.", "lowest_structure_in_r²SCAN+rVV10": "Back bonds broken in the cell, besides those of the atoms that were exchanged: 3. Added atoms that lie beneath a neighbour: 0.", "reaction_energies_eV (negative is downhill)": [{"reaction": "N(surface) + 3 HF(g) → 3 F(surface) + NH₃(g)", "mean_from_the_starting_surface": {"r²SCAN+rVV10": -7.61, "RPBE": -6.6, "rev-vdW-DF2": -6.96, "HSE06": -7.2}, "methods_on_its_sign": "they agree", "mean_from_2_to_3_in_the_cell": {"r²SCAN+rVV10": -6.95, "RPBE": -5.95, "rev-vdW-DF2": -6.34, "HSE06": -6.52}}, {"reaction": "N(surface) + 3/2 F₂(g) → 3 F(surface) + 1/2 N₂(g)", "mean_from_the_starting_surface": {"r²SCAN+rVV10": -15.05, "RPBE": -13.89, "rev-vdW-DF2": -14.25, "HSE06": -14.81}, "methods_on_its_sign": "they agree"}], "taking_off_an_atom": {"about": "The energy to take one atom of the surface into the gas, alone or with ligands from within 5 Å. PET-MAD-S ranked up to 12 unlike atoms that have enough within that reach, mostly with only their own and the nearest others, and DFT relaxed what the easiest of those left behind. That had no further search, so each value is an upper bound on its reaction's energy in this cell. A lone atom was taken from a modified site. Bonds and moves are net changes, since a like atom can drop into the hole. Only these products were tried.", "from_this_surface": [{"leaves_as": "SiF₄(g)", "its_unpaired_electrons_in_r²SCAN+rVV10": 0, "energy_eV": {"r²SCAN+rVV10": 9.67, "RPBE": 7.74, "rev-vdW-DF2": 8.93, "HSE06": 9.15}, "methods_on_the_sign": "they agree", "bonds_cut": {"Si–N": 3, "Si–F": 4}, "its_ligands": "It had 1 of its 4 ligands, and took 3 from other atoms.", "atoms_tried": 3, "largest_move_of_the_rest_Å": 0.46}]}, "the_modified_layer": {"about": "All in r²SCAN+rVV10, as means over each group. For the surface's own atoms, two numbers are the values before and after the modification. Bonds are judged by distance. A back bond joins two of the starting surface's atoms, other than H and terminal groups, and counts as broken once it's 25% longer or another atom has gone into it. ICOHP (more negative for a stronger covalent bond, and not a bond energy) and the bond order ICOBI come from our DFT code's own, still provisional projection, and compare only between bonds of the same elements. Bader's charges are left out where their basins are in doubt. Löwdin's depend on the projection, and show only trends.", "added_atoms": [{"atoms": "6 F, bonded to 1 Si", "height_over_those_Å": 1.57, "Bader_charge_e": -0.86, "Löwdin_charge_e": -0.45, "F–Si": {"length_Å": 1.573, "ICOHP_eV": -9.07, "ICOBI": 0.68}}, {"atoms": "3 F, bonded to 2 Si", "height_over_those_Å": 0.73, "Bader_charge_e": -0.92, "Löwdin_charge_e": -0.39, "F–Si": {"length_Å": 1.79, "ICOHP_eV": -5.35, "ICOBI": 0.39}}], "lowest_and_highest_added_atom_over_the_starting_top_Å": [-0.22, 2.02], "mean_distance_to_the_nearest_like_added_atom_Å": {"F": 3.45}, "the_surface's_atoms": [{"atoms": "12 Si, bonded to 1 F of the added atoms", "rise_Å": 0.33, "Bader_charge_e": [3.15, 3.24], "change_of_Löwdin_charge_e": 0.15, "back_bonds_an_atom": {"before": 3.8, "kept": 3.0, "broken": 0.2, "lost_in_the_exchange": 0.5}, "kept_back_bonds": {"to": "N", "length_Å": [1.727, 1.712], "ICOHP_eV": [-8.18, -8.57], "ICOBI": [0.816, 0.841]}}], "broken_back_bonds_in_the_cell": 3}, "levels_eV": {"about": "The edges are the highest filled and lowest empty levels on the mesh, from the vacuum over the top face. The whole slab's are often states of its untreated back, so the upper half's take only levels with a third or more of their weight above about the starting slab's middle, and can jump by 1 eV or more as a level crosses that share. They are a thin slab's, which may be surface states, and aren't the bulk's ionisation energy or electron affinity.", "edges": {"r²SCAN+rVV10": {"before": {"whole_slab": [-5.14, -3.24], "upper_half": [-5.14, -3.24]}, "after": {"whole_slab": [-7.39, -2.94], "upper_half": [-7.39, -2.94]}}, "HSE06": {"before": {"whole_slab": [-5.7, -2.94], "upper_half": [-5.7, -2.94]}, "after": {"whole_slab": [-8.04, -2.92], "upper_half": [-8.04, -2.77]}}}, "rise_of_the_vacuum_level_over_the_held_atoms'_potential": {"r²SCAN+rVV10": 0.88, "RPBE": 0.88, "rev-vdW-DF2": 0.84, "HSE06": 0.95}}, "other_structures": {"others_that_r²SCAN+rVV10_relaxed_to_within_0.01_to_0.2_eV_a_cell": 0}, "structure": {"about": "Relaxed in r²SCAN+rVV10, in Cartesian Å, and without its 36 deepest atoms.", "cell": [[11.558, 0.0, 0.0], [-1.572, 11.451, 0.0], [0.0, 0.0, 26.0]], "added": ["F 7.74 3.36 10.40", "F 3.36 7.17 10.40", "F -1.01 10.99 10.40", "F 5.58 5.24 10.39", "F 9.95 1.42 10.39", "F 1.20 9.06 10.39", "F 4.75 10.96 8.16", "F 1.95 3.32 8.16", "F 9.13 7.14 8.16"], "others": ["Si 7.85 3.45 8.83", "Si 3.47 7.27 8.83", "Si -0.90 11.09 8.83", "Si 1.27 9.19 8.83", "Si 5.65 5.37 8.83", "Si 10.02 1.55 8.83", "N 2.92 8.86 8.37", "N 7.30 5.04 8.37", "N 0.12 1.22 8.37", "N 4.11 1.38 8.36", "N -0.27 5.19 8.36", "N 6.91 9.01 8.36", "N 5.07 6.90 8.32", "N 0.69 10.71 8.32", "N 9.44 3.08 8.32", "N 6.78 2.26 8.16", "N 9.59 9.90 8.16", "N 2.41 6.08 8.16", "N 8.98 0.35 8.16", "N 0.22 7.98 8.16", "N 4.60 4.16 8.16", "Si 7.89 10.15 7.72", "Si 5.09 2.52 7.72", "Si 0.71 6.33 7.72", "Si 7.44 0.80 7.62", "Si 10.24 8.43 7.62", "Si 3.06 4.61 7.62", "Si 6.05 8.02 7.40", "Si 3.25 0.39 7.40", "Si 10.43 4.20 7.40", "Si 3.75 9.80 7.22", "Si 8.13 5.98 7.22", "Si 0.95 2.16 7.22", "N 4.89 8.90 6.36", "N 2.09 1.26 6.36", "N 9.27 5.08 6.36", "N 2.70 10.81 6.36", "N 7.08 6.99 6.36", "N -0.10 3.17 6.36", "N 7.24 0.58 5.95", "N 10.05 8.22 5.95", "N 2.87 4.40 5.95", "N 7.88 10.15 5.94", "N 5.08 2.52 5.94", "N 0.70 6.34 5.94", "Si 6.14 1.52 5.00", "Si 6.75 11.06 5.00", "Si 3.95 3.42 5.00", "Si 8.94 9.15 5.00", "Si -0.43 7.24 5.00", "Si 1.76 5.33 5.00", "Si 2.61 10.73 4.63", "Si 4.80 8.82 4.63", "Si 2.00 1.19 4.63", "Si 6.99 6.91 4.63", "Si 9.18 5.00 4.63", "Si -0.19 3.10 4.63"]}, "run_times": ["r²SCAN+rVV10 relaxation of the starting surface in our DFT code, with other functionals' single points (96 atoms): 328 s on 16 vCPUs (AMD EPYC).", "r²SCAN+rVV10 relaxations of a gas in our DFT code, with other functionals' single points, 5 runs (2 to 5 atoms): 56 to 1,851 s each on 8 vCPUs (AMD EPYC).", "relaxations with the treatment undone, on the learned potential PET-MAD-S (1.6): 193 s on 16 vCPUs (Intel Xeon).", "HSE06 single points in our DFT code, from r²SCAN+rVV10's states, 2 runs (96 to 102 atoms): 635 to 744 s each on 32 vCPUs (Intel Xeon).", "basin hopping on the learned potentials PET-MAD-XS and PET-MAD-S (1.6), 2 runs (102 atoms): 1,613 to 1,792 s each on 16 vCPUs (AMD EPYC).", "random changes to structures, with no calculation: 9 s on 4 vCPUs (AMD EPYC).", "relaxations with a learned potential, and not DFT, 4 runs (102 atoms): 1 to 29 s each on one shared H100.", "r²SCAN+rVV10 relaxations of a coverage's candidates in our DFT code, with other functionals' single points (102 atoms): 568 s on 16 vCPUs (AMD EPYC).", "r²SCAN+rVV10 relaxations of the surfaces that products leave behind, in our DFT code, with other functionals' single points (97 atoms): 649 s on 16 vCPUs (Intel Xeon)."]}